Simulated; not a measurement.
{"material": "amorphous As₃₃S₃₉Se₂₈", "family": "infrared chalcogenide glasses", "design": {"base": "Se", "second": "As", "second_percent": 33, "third": "S", "third_percent": 39, "fourth": null, "fourth_percent": 0}, "nominal_atomic_percent": {"As": 33.0, "S": 39.0, "Se": 28.0}, "method": "One cell of this glass, which learned potentials quenched from the melt and DFT then relaxed. One cell's values scatter about the glass's. The melts were cooled under a load, which was chosen to bring six trial glasses near their measured densities. So fast a quench leaves more disorder than a real glass has, and the composition may really crystallise or unmix. VASP then calculated the cells in r²SCAN+rVV10 at one k-point, without spin. A cell counts as relaxed if no force is over 0.15 eV/Å. A learned potential proposes how the ions follow a strain or a field, and directions in which it slides are pinned. That can leave one cell's modulus a fifth too high. The moduli are Voigt's averages, an upper bound. Neighbours are counted within 0.4 Å of the sum of their covalent radii but not across four-membered rings, and their means are over the atoms. The mean bond length averages each kind of bond's median. The formation energy is from the elements' crystals and molecules, whose runs had their own cutoff and k-meshes, with no correction. The electrons' responses are plain r²SCAN's. The spectrum is of independent electrons on a finer mesh, with the empty bands raised by HSE06's shift. Tauc's line is fitted where α is 100,000 to 400,000 per cm. The index is at 1550 nm, from that spectrum alone. The index leaves out the defects' absorption, below the Tauc gap or under 0.25 eV in r²SCAN. A nearly gapless cell's index can be a fifth from the others'.", "check_against_measurements": {"summary": "Against measurements on chalcogenide films and glasses, this method's mean error, and its root-mean-square error in a change, were: density 3% low and 4% (32 cases, and 1 with no value); Young's modulus 14% low and 20% (32 cases); index 7% high and 11% (18 cases); dielectric constant κ 4% high and 24% (8 cases, and 2 with no value); Tauc gap 22% low and 29% (27 cases). Over amorphous materials of all sorts, they were 1% high and 2% for 50 bond lengths, and 1% high and 13% for 53 coordination numbers. Between like materials the Tauc gap did no better than predicting no change. There were too few cases to judge dielectric constant κ. No formation energy or thermal conductivity was compared.", "properties": {"density": {"bar": "met", "least_change_taken_as_resolved": "10%"}, "Young's modulus": {"bar": "missed, with an error in a change of 20%, against a bar of 13% and 44% for predicting no change", "least_change_taken_as_resolved": "22%"}, "refractive index": {"bar": "missed, with an error in a change of 11%, against a bar of 3.5% and 22% for predicting no change", "least_change_taken_as_resolved": "13%"}, "mean bond length": {"bar": "missed, with an error in a change of 2.7% among films, against a bar of 2% and 22% for predicting no change", "least_change_taken_as_resolved": "4%"}, "mean coordination number": {"bar": "missed, with an error in a change of 13% (15% among films), against a bar of 10% and 69% for predicting no change", "least_change_taken_as_resolved": "17%"}}, "failed": {"Tauc gap, between like materials": "an error in a change of 29%, against a bar of 9% and 24% for predicting no change"}}, "atoms_in_the_cell": {"As": 32, "S": 38, "Se": 27}, "density_g_per_cm3": 3.451, "youngs_modulus_gpa": 12.373, "mean_coordination": 2.33, "mean_bond_length_angstrom": 2.314, "formation_energy_ev_per_atom": -0.04, "static_dielectric_constant": 7.529, "refractive_index": 2.477, "tauc_gap_ev": 2.018, "bulk_modulus_gpa": 10.143, "shear_modulus_gpa": 4.771, "electronic_dielectric_constant": 5.9, "hse06_gap_between_levels_at_gamma_ev": 2.299, "failures": [], "structure_from_the_learned_potential": {"cubic_cell_side_angstrom": 13.95, "positions_angstrom": {"As": [[4.898, 1.179, 10.814], [1.244, 12.693, 1.558], [0.629, 4.001, 12.349], [2.319, 7.06, 11.167], [6.85, 13.894, 8.015], [13.201, 7.06, 13.247], [5.765, 6.529, 5.561], [13.494, 11.203, 5.552], [12.658, 8.11, 6.975], [7.769, 2.665, 1.837], [9.422, 1.431, 4.916], [8.185, 8.722, 5.873], [2.672, 5.927, 7.18], [8.669, 11.229, 10.777], [4.689, 2.167, 0.353], [2.866, 7.329, 2.415], [5.309, 11.21, 6.046], [5.667, 11.804, 11.6], [2.092, 12.706, 4.858], [13.385, 9.868, 11.258], [7.174, 5.701, 0.649], [8.851, 4.165, 12.284], [5.119, 8.637, 13.364], [13.501, 9.818, 2.199], [11.219, 7.155, 2.324], [2.119, 12.28, 11.64], [6.113, 3.429, 8.862], [12.033, 1.463, 7.233], [3.768, 3.745, 3.432], [3.251, 8.935, 8.75], [1.174, 13.327, 8.198], [12.823, 3.975, 9.504]], "S": [[11.355, 9.392, 2.74], [12.519, 5.052, 12.507], [11.724, 7.842, 9.07], [13.118, 12.072, 2.251], [4.491, 5.821, 2.95], [9.412, 5.237, 0.263], [1.56, 5.85, 5.152], [1.635, 4.975, 10.552], [8.24, 1.474, 13.944], [13.312, 6.689, 1.553], [11.214, 8.13, 13.012], [10.769, 2.976, 9.751], [4.083, 2.406, 9.103], [1.78, 0.222, 3.174], [10.629, 2.87, 6.115], [11.464, 1.024, 13.359], [13.729, 2.445, 10.943], [6.294, 13.457, 1.631], [1.271, 8.017, 9.27], [2.251, 6.396, 0.463], [4.555, 13.823, 0.528], [6.538, 0.987, 2.99], [2.828, 10.252, 11.75], [12.96, 0.722, 5.285], [12.001, 10.032, 13.113], [7.138, 7.317, 7.259], [3.314, 7.993, 6.606], [11.673, 9.769, 9.74], [9.692, 12.134, 8.895], [9.055, 0.082, 8.609], [13.601, 3.045, 7.562], [6.66, 4.401, 12.794], [2.926, 12.899, 9.511], [3.702, 2.418, 12.309], [1.675, 3.97, 4.436], [7.618, 13.058, 11.501], [6.956, 2.163, 10.575], [0.706, 0.364, 0.065]], "Se": [[11.118, 13.604, 4.751], [6.317, 10.812, 13.668], [4.639, 4.624, 6.497], [7.3, 12.574, 6.073], [6.351, 9.634, 4.563], [1.007, 11.0, 7.485], [4.298, 9.079, 1.664], [9.158, 6.019, 10.736], [0.674, 9.452, 4.35], [4.075, 5.914, 13.311], [9.821, 13.924, 0.405], [12.145, 5.882, 4.208], [9.874, 2.761, 2.954], [7.613, 5.21, 4.652], [13.007, 1.612, 0.864], [6.92, 2.112, 6.971], [2.691, 2.975, 1.413], [4.399, 7.163, 9.964], [7.405, 7.875, 13.639], [13.637, 12.213, 11.123], [6.591, 10.277, 9.946], [4.266, 12.069, 4.062], [11.089, 6.455, 6.192], [2.638, 0.389, 6.507], [9.41, 4.505, 8.936], [8.4, 7.249, 3.832], [11.497, 10.081, 6.347]]}}, "structure_relaxed_by_dft": {"cubic_cell_side_angstrom": 14.037, "positions_angstrom": {"As": [[4.935, 1.407, 10.756], [1.133, 12.771, 1.615], [0.603, 4.061, 12.387], [2.3, 7.156, 11.165], [6.644, 0.058, 8.158], [13.247, 7.013, 13.371], [5.891, 6.564, 5.612], [13.546, 11.244, 5.616], [12.771, 8.148, 7.109], [7.785, 2.544, 1.826], [9.436, 1.555, 4.842], [8.159, 8.882, 6.192], [2.762, 5.899, 7.157], [8.3, 10.37, 10.219], [4.727, 2.063, 0.321], [3.023, 7.356, 2.495], [5.335, 11.486, 6.111], [5.061, 12.027, 11.482], [2.126, 12.82, 4.867], [13.491, 9.93, 11.402], [7.469, 5.798, 0.666], [8.912, 4.192, 12.288], [5.064, 8.214, 13.394], [13.568, 9.889, 2.251], [11.299, 7.158, 2.466], [2.037, 12.834, 11.652], [6.34, 3.621, 8.886], [11.998, 1.484, 7.168], [3.912, 3.679, 3.4], [3.396, 8.953, 8.685], [0.973, 13.474, 8.149], [12.892, 3.916, 9.488]], "S": [[11.415, 9.432, 2.73], [12.547, 5.034, 12.569], [11.85, 7.884, 9.235], [13.106, 12.139, 2.311], [4.618, 5.781, 2.993], [9.623, 5.282, 0.146], [1.695, 5.778, 5.106], [1.578, 5.097, 10.582], [8.278, 1.532, 13.888], [13.36, 6.697, 1.599], [11.316, 8.176, 13.105], [10.828, 2.946, 9.729], [4.216, 2.77, 9.111], [1.667, 0.24, 3.205], [10.693, 2.975, 6.024], [11.562, 1.168, 13.289], [13.888, 2.466, 10.984], [6.374, 13.427, 1.459], [1.357, 8.25, 9.365], [2.332, 6.567, 0.481], [4.476, 13.834, 0.683], [6.804, 0.685, 2.946], [3.141, 10.823, 11.852], [12.879, 0.619, 5.265], [12.153, 10.038, 13.286], [7.09, 7.392, 7.446], [3.356, 7.993, 6.589], [11.753, 9.785, 9.933], [9.42, 12.066, 9.12], [8.494, 13.796, 9.584], [13.67, 2.974, 7.567], [6.757, 4.451, 13.004], [2.751, 13.378, 9.539], [3.729, 2.49, 12.382], [1.845, 3.883, 4.466], [8.353, 11.49, 12.209], [7.037, 2.319, 10.681], [0.683, 0.404, 0.129]], "Se": [[10.946, 13.643, 4.968], [6.46, 10.997, 13.165], [4.768, 4.635, 6.532], [7.356, 12.794, 6.298], [6.407, 9.799, 4.764], [1.034, 11.13, 7.523], [4.625, 8.919, 1.682], [9.198, 6.029, 10.746], [0.646, 9.504, 4.407], [4.188, 5.916, 13.531], [9.874, 0.055, 0.134], [12.36, 5.972, 4.331], [9.972, 2.7, 2.792], [7.854, 5.383, 4.801], [13.057, 1.685, 0.798], [7.184, 2.177, 7.128], [2.806, 3.046, 1.352], [4.435, 7.188, 10.001], [7.435, 7.864, 13.438], [13.734, 12.312, 11.316], [6.044, 10.924, 9.554], [4.387, 12.406, 4.109], [11.284, 6.414, 6.348], [2.46, 0.482, 6.514], [9.528, 4.529, 8.918], [8.553, 7.492, 4.087], [11.594, 10.119, 6.459]]}}, "run_times": ["melt and quench on a learned NEP in LAMMPS, and an anneal on PET-MAD-S 1.6, 6 runs (97 to 103 atoms): 1,103 to 1,350 s each on 4 vCPUs (AMD EPYC).", "r²SCAN+rVV10 relaxation in VASP, 6 runs (97 to 103 atoms): 967 to 2,750 s each on 16 vCPUs (AMD EPYC, Intel Xeon).", "r²SCAN response to a field in VASP, 2 runs (97 atoms): 1,512 to 1,513 s each on 16 vCPUs (Intel Xeon).", "r²SCAN+rVV10 force constants in VASP, 2 runs (97 atoms): 430 to 826 s each on 16 vCPUs (AMD EPYC, Intel Xeon).", "r²SCAN+rVV10 elastic constants in VASP, 5 runs (97 to 103 atoms): 663 to 1,364 s each on 16 vCPUs (AMD EPYC, Intel Xeon).", "HSE06 levels in VASP, 4 runs (97 to 103 atoms): 187 to 1,607 s each on 16 vCPUs (AMD EPYC, Intel Xeon).", "r²SCAN optical spectrum in VASP, 4 runs (97 to 103 atoms): 372 to 842 s each on 16 vCPUs (AMD EPYC, Intel Xeon).", "r²SCAN response to a field in VASP, with no result, 2 runs: 74 to 167 s each on 16 vCPUs (AMD EPYC, Intel Xeon).", "r²SCAN+rVV10 elastic constants in VASP, with no result: 416 s on 16 vCPUs (AMD EPYC)."]}